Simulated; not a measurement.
{"formula": "Nd2PdGa12", "space_group": "P4/nbm", "property": "Bader charges", "method": {"name": "r²SCAN, with Bader's analysis of the density", "program": "our DFT code", "known_error": "In our tests on ten compounds of lanthanides with 4f in the core, our DFT code's charge on the lanthanide was 0.03 to 0.08 e higher than VASP's, and no other element's differed by more."}, "notes": ["Sites are numbered by element in the order of the structure's list, and are given only where an element's atoms differ by 0.05 e or more.", "A Bader charge is not an oxidation state: in a salt it's usually smaller, and in an alloy it also counts how the atoms share the space.", "Our own script averages the atoms' charges, and gives any maximum of the density on a bond between two like atoms of a non-metal or metalloid to those atoms.", "Electrons between the atoms, as in an electride, count as an atom's unless the density has a maximum there.", "The remaining notes are on the crystal's structure and ground state.", "Nd is calculated as trivalent, with its 4f electrons held in the core, so their moment and levels are left out. Its PAW file is pslibrary's, regenerated with an added f projector that was set by agreement with VASP."], "structure": {"origin_choice": 2, "cell": {"a": 6.094, "c": 15.365}, "sites": [["Nd", "4h", 0.75, 0.25, 0.246], ["Pd", "2c", 0.75, 0.25, 0], ["Ga", "4g", 0.25, 0.25, 0.1859], ["Ga", "4g", 0.25, 0.25, 0.3452], ["Ga", "8m", 0.0003, 0.9997, 0.0886], ["Ga", "8m", 0.0791, 0.9209, 0.5695]], "relaxed_in": "r²SCAN", "starting_structure": "a calculated one from the Materials Project"}, "values": {"mean_charges_e": {"Nd": 1.45, "Pd": -0.96, "Ga": -0.16}, "charges_of_unlike_sites_e": {"Ga1": -0.6, "Ga2": -0.42, "Ga3": 0.1, "Ga4": -0.08}, "mean_basin_volumes_Å3": {"Nd": 21.1, "Pd": 19.5, "Ga": 18.6}}, "ground_state": {"method": "r²SCAN", "program": "our DFT code", "energy_above_hull_meV_per_atom": 0, "magnetic_order_without_4f_moments": "none"}, "run_times": {"this_property": ["Our DFT code, r²SCAN single point with Bader charges (30 atoms, 192 k-points): 44 s on 16 vCPUs (AMD EPYC)."]}}